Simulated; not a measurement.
{"formula": "Y2Si2O7", "space_group": "P2_1/m", "property": "surface energy and band edges", "of": {"face": "(0 1 0)", "termination": "half a plane of Y, with 2 O at 0.65 Å beneath it as cut"}, "method": {"name": "r²SCAN on a slab, with HSE06 for the band edges that are marked so", "program": "dft", "known_error": "In our tests on ten faces, ionisation energies were on average 0.4 eV off in HSE06 and 0.8 in r²SCAN, and up to 1.1 and 1.7 too low (MgO), and seven faces' affinities 0.3 and 0.4 eV off on average, and up to 0.9 and 1.2; the surface energy is untested."}, "notes": ["The band edges are the crystal's own, and leave out the face's states in the gap.", "The cut leaves half of one plane on each side, and a face that ends in a whole plane can have very different values.", "The cut breaks 19.6 Y–O (2.24 to 2.58 Å) bonds per nm², for the two new faces together.", "The slab is bare and stoichiometric. A learned potential (PET-OMat) chose its cut and starting positions, from which r²SCAN relaxed it, with its middle held. A reconstruction may have been missed.", "The remaining notes are on the crystal's structure and ground state.", "The gap in r²SCAN is typically 20 to 30% too narrow, by our tests."], "caution": "Some of these results are doubtful; see the notes after them.", "values": {"surface_energy_J_per_m2": 1.51, "ionisation_energy_eV": 5.43, "electron_affinity_eV": 0.16, "ionisation_energy_hse06_eV": 6.21, "electron_affinity_hse06_eV": -0.18, "gap_at_face_eV": 4.13, "filled_surface_states_above_valence_top_eV": 0.3, "empty_surface_states_below_conduction_bottom_eV": 0.83, "tensile_surface_stress_averaged_over_directions_N_per_m": -0.8, "outer_atoms_move_out_from_slab_middle_A": {"Y": {"least": -0.53, "greatest": -0.35}}}, "structure": {"cell": {"a": 5.061, "b": 8.052, "c": 7.369, "beta": 106.94}, "sites": [["Y", "2a", 0, 0, 0], ["Y", "2d", 0.5, 0, 0.5], ["Si", "2e", 0.0246, 0.25, 0.6057], ["Si", "2e", 0.6011, 0.25, 0.1829], ["O", "2e", 0.3154, 0.25, 0.5568], ["O", "2e", 0.758, 0.25, 0.414], ["O", "2e", 0.819, 0.25, 0.0611], ["O", "4f", 0.0361, 0.58, 0.2982], ["O", "4f", 0.4223, 0.0822, 0.1703]], "relaxed_in": "r²SCAN", "starting_structure": "a calculated one from the Materials Project", "slab": {"atoms": 132, "thickness_A": 24.2, "surface_cell": {"a": 7.63, "b": 10.08, "gamma": 68.1}}}, "ground_state": {"method": "r²SCAN", "program": "dft", "energy_above_hull_meV_per_atom": 33, "magnetic_order": "none"}, "notes_on_the_results": {"notes": ["Relaxing moves O atoms by up to 1.1 Å, so the values are of a face that has rearranged, and may no longer end as it was cut.", "The lowest of the face's empty states lies only 0.99 eV under the vacuum level, and so may reach well outside the face.", "Another cut of this face gives 1.52 J/m², as the mean of its two sides.", "The remaining notes are on the crystal's structure and ground state.", "The crystal lies 33 meV per atom above another structure of this formula, a measured one (COD 2013549) in space group C2/m."]}, "run_times": {"this_property": ["The learned potential PET-OMat, first guess at the structure, which DFT may not use (22 atoms): 8 s on 4 vCPUs (Intel Xeon).", "The learned potential PET-OMat, screening and relaxations of candidate slabs, 4 runs: from 3.4 min (at most 200 atoms, 1 face) to 14 min (at most 128 atoms, 14 faces) on 16 vCPUs, summing to 25 min.", "r²SCAN relaxation in a fixed cell, 8 runs (cell with vacuum): from 43 s (88 atoms, 4 k-points, 7 steps) to 91 s (132 atoms, 6 k-points, 7 steps) on 16 vCPUs (AMD EPYC), summing to 8.6 min.", "r²SCAN single point, 17 runs: from 12 s (44 atoms, 24 k-points) to 80 s (66 atoms, 77 k-points, cell with vacuum) on 16 vCPUs (AMD EPYC), summing to 10 min.", "r²SCAN single point, 4 runs: from 14 s (22 atoms, 48 k-points) to 19 s (44 atoms, 18 k-points) on 4 vCPUs (AMD EPYC), summing to 64 s.", "r²SCAN single point with band energies, 4 runs (132 atoms, 6 k-points, cell with vacuum): from 92 s (bands at 14 k-points) to 2.4 min (bands at 17 k-points) on 16 vCPUs (AMD EPYC), summing to 7.7 min.", "r²SCAN single point with band energies, 2 runs (22 atoms, bands at 1 k-point): 10 s (24 k-points) and 10 s (36 k-points) on 4 vCPUs (AMD EPYC).", "HSE06 single point with band energies (22 atoms, 24 k-points, bands at 2 k-points): 19 s on 16 vCPUs (AMD EPYC).", "HSE06 single point, 4 runs (88 atoms, cell with vacuum): from 76 s (2 k-points) to 2.3 min (4 k-points) on 16 vCPUs (AMD EPYC), summing to 7.0 min.", "Together these used 16 vCPU-hours.", "These runs were for 5 cuts of its faces together."]}}